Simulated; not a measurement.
{"formula": "TaVO4", "space_group": "C2/m", "property": "surface energy and band edges", "of": {"face": "(1 1 0)", "termination": "O, with O at 0.41 Å and V at 0.61 Å beneath it as cut"}, "method": {"name": "r²SCAN+U (U = 1 eV on V) on a slab, with HSE06 for the band edges that are marked so", "program": "dft", "known_error": "Magnets with a gap are untested, and on ten faces of other crystals ionisation energies were on average 0.8 eV too low in r²SCAN and 0.4 eV off in HSE06, and up to 1.7 and 1.1 too low. No slab in those tests had a U."}, "notes": ["The slab was started in the crystal's magnetic order, and no other was tried at the face.", "The moments are sizes, for each element's outermost atoms, however deep those lie. Each is within a sphere whose radius is about 0.4 of its atom's shortest bond, so a change in that bond at the face changes the value by that alone.", "The cut breaks 4.8 Ta–O (1.97 Å) and 4.8 V–O (2.00 Å) bonds per nm², for the two new faces together.", "The slab is bare and stoichiometric. A learned potential (PET-OMat) chose its cut and starting positions, from which r²SCAN+U relaxed it, with its middle held. A reconstruction may have been missed.", "The values leave out spin–orbit coupling.", "The remaining notes are on the crystal's structure and ground state.", "In our tests on oxides, the gap in r²SCAN with a U missed measured ones by 0.5 eV on average, and was about as often too wide as too narrow.", "r²SCAN+U can choose the wrong magnetic order, or give one to a crystal that really has none."], "caution": "Some of these results are doubtful; see the notes after them.", "structure": {"cell": {"a": 12.602, "b": 3.835, "c": 6.67, "beta": 107.69}, "sites": [["Ta", "4i", 0.1034, 0, 0.224], ["V", "4i", 0.1994, 0, 0.8089], ["O", "4i", 0.0541, 0, 0.8663], ["O", "4i", 0.1397, 0, 0.5094], ["O", "4i", 0.255, 0, 0.1427], ["O", "4i", 0.3657, 0, 0.7973]], "relaxed_in": "r²SCAN+U (U = 1 eV on V)", "starting_structure": "a calculated one from the Alexandria database", "slab": {"atoms": 72, "thickness_A": 21.9, "surface_cell": {"a": 6.59, "b": 6.67, "gamma": 106.9}}}, "values": {"surface_energy_J_per_m2": 0.97, "ionisation_energy_eV": 5.41, "electron_affinity_eV": 3.79, "ionisation_energy_hse06_eV": 6.29, "electron_affinity_hse06_eV": 3.15, "gap_at_face_eV": 1.62, "tensile_surface_stress_averaged_over_directions_N_per_m": 2.0, "outer_atoms_move_out_from_slab_middle_A": {"O": -0.03}, "moment_within_spheres_of_topmost_atoms_μB": {"V": 1.47}, "their_moment_within_spheres_in_the_crystal_μB": {"V": 1.47}}, "ground_state": {"method": "r²SCAN+U", "program": "dft", "energy_above_hull_meV_per_atom": 19, "magnetic_order": "antiferromagnetic", "kind_of_order_is_decided_in_this_method": false}, "notes_on_the_results": {"notes": ["In HSE06 the crystal and the slab may have their open shells in different states, so its band edges are less sure.", "In the slab's middle, the orbitals that have a U started from the crystal's own filling. Near its faces they went on from a thinner slab's, which had started from that too. The free atoms were slightly shaken. Some or all of the outer V ions ended in another filling than the crystal's. The outer ions' other fillings weren't searched, and one may lie lower.", "The remaining notes are on the crystal's structure and ground state.", "The crystal lies 19 meV per atom above another structure of this formula, one from the Materials Project in space group I4_1md."]}, "run_times": {"this_property": ["The learned potential PET-OMat, first guess at the structure, which DFT may not use (24 atoms): 9 s on 4 vCPUs (AMD EPYC).", "The learned potential PET-OMat, screening and relaxations of candidate slabs, 5 runs: from 11 s (at most 96 atoms) to 8.2 min (at most 96 atoms, 12 faces) on 16 vCPUs (AMD EPYC), summing to 17 min.", "r²SCAN+U relaxation in a fixed cell, 9 runs (spin-polarised): from 31 s (24 atoms, 39 k-points, 5 steps) to 13 min (144 atoms, 3 k-points, cell with vacuum, 7 steps) on 16 vCPUs (AMD EPYC), summing to 30 min.", "r²SCAN+U relaxation in a fixed cell, 2 runs (216 atoms, 3 k-points, spin-polarised, cell with vacuum, 6 steps): 6.8 to 14 min each on 32 vCPUs (AMD EPYC).", "r²SCAN+U single point, 15 runs (spin-polarised): from 11 s (24 atoms, 48 k-points) to 4.0 min (216 atoms, 3 k-points, cell with vacuum) on 16 vCPUs (AMD EPYC), summing to 23 min.", "r²SCAN+U single point with band energies, 5 runs (spin-polarised): from 9 s (24 atoms, 24 k-points, bands at 1 k-point) to 14 min (216 atoms, 3 k-points, bands at 11 k-points, cell with vacuum) on 16 vCPUs (AMD EPYC), summing to 31 min.", "HSE06 single point with band energies (24 atoms, 24 k-points, bands at 3 k-points, spin-polarised): 66 s on 16 vCPUs (AMD EPYC).", "HSE06 single point, 2 runs (48 atoms, 4 k-points, spin-polarised, cell with vacuum): 38 to 45 min each on 16 vCPUs (AMD EPYC).", "HSE06 single point, out of memory, 2 runs (144 atoms, 2 k-points, spin-polarised, cell with vacuum): 20 to 21 s each on 16 vCPUs (AMD EPYC).", "Together these used 61 vCPU-hours.", "These runs were for 4 cuts of its faces together."]}}